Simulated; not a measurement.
{"formula": "Sn0.619Si0.381O2", "space_group": "P4_2/mnm", "property": "random alloy", "of": {"alloy": "Sn1-xSixO2", "x": 0.381}, "method": {"name": "r²SCAN on a special quasirandom cell of 126 atoms, at 0 K and without the entropy of mixing; the gap is HSE06's without spin–orbit coupling, self-consistent on one k-point, plus what a dense mesh adds in the end members, and with degenerate band edges averaged", "program": "The DFT code, and icet 4.0 for the arrangement", "known_error": "In our tests on 31 oxides and halides of Zn, Cd, Ga, In, Ge, Sn or Sb, HSE06's gap was nearly always narrower than the measured one, by 0.55 eV on average; in 15 alloys, mostly of tetrahedral semiconductors, its bowing was 0.2 eV off on average."}, "notes": ["The distances are means over each shared site's 6 nearest atoms.", "Our list of phases has no other structure of this formula, so none was compared."], "structure": {"cell": {"a": 4.551, "c": 3.012}, "sites": [[{"Sn": 0.619, "Si": 0.381}, "2a", 0, 0, 0], ["O", "4f", 0.3059, 0.3059, 0]], "relaxed_in": "r²SCAN", "starting_structure": "one between the relaxed SnO2 and SiO2, both begun in the structure of SnO2, which is a measured one from the Crystallography Open Database"}, "values": {"band_gap_eV": 3.52, "band_gap_with_spin_orbit_eV": 3.52, "gap_type": "direct", "valence_top_at": "Γ", "conduction_bottom_at": "Γ", "bowing_at_this_x_eV": 4.92, "end_members_gaps_in_this_structure_eV": {"SnO2": 2.84, "SiO2": 7.66}, "mixing_energy_meV_per_atom": 114.7, "interaction_parameter_eV_per_shared_site": 1.459, "formation_energy_eV_per_atom": -2.139, "density_g_per_cm3": 6.19, "volume_Å3_per_atom": 10.4, "volume_above_vegards_law_percent": 0.9, "mean_nearest_neighbour_distances_Å": {"Sn–O": 2.05, "Si–O": 1.84}}, "ground_state": {"method": "r²SCAN", "program": "dft", "energy_above_hull_meV_per_atom": 169}, "notes_on_the_results": {"notes": ["Among measured and predicted phases the hull is of SnO2 (P4_2/mnm) and SiO2 (P3_221), and lies 54 meV per atom below the end members in this structure, from which the mixing energy is taken.", "The structure is the supercell's average, in SnO2's symmetry, and the atoms lie up to 0.35 Å from its sites. A learned potential took the relaxation's first steps, and DFT finished it.", "The formation energy is relative to diamond Si, grey Sn and O₂ molecules."]}, "run_times": {"this_property": ["r²SCAN single point, 7 runs (6 atoms): from 4 s (72 k-points) to 11 s (168 k-points) on 4 vCPUs, summing to 48 s.", "r²SCAN relaxation, 2 runs (6 atoms, 5 steps): 5 s (175 k-points) and 6 s (180 k-points) on 4 vCPUs.", "r²SCAN relaxation (126 atoms, 2×2×2 k-mesh, 5 steps): 91 s on 16 vCPUs (AMD EPYC).", "r²SCAN single point with band energies, 6 runs (6 atoms): from 4 s (175 k-points, bands at 3 k-points) to 9 s (175 k-points, bands at 93 k-points) on 4 vCPUs, summing to 33 s.", "r²SCAN single point with band energies (126 atoms, 1 k-point, bands at 1 k-point): 16 s on 16 vCPUs (AMD EPYC).", "r²SCAN+SOC single point with band energies, 3 runs (6 atoms): from 6 s (72 k-points, bands at 9 k-points) to 13 s (21 k-points, bands at 1 k-point) on 4 vCPUs, summing to 29 s.", "The learned potential PET-MAD, first guess at the structure, which DFT may not use (6 atoms): 26 s on 4 vCPUs (AMD EPYC).", "The learned potential PET-MAD, relaxations of the shaken end members, with the choice of their supercell (126 atoms): 46 s on 4 vCPUs (AMD EPYC).", "HSE06 single point with band energies, 4 runs (6 atoms, bands at 1 k-point): from 8 s to 12 s (both of those: 21 k-points) on 16 vCPUs (AMD EPYC), summing to 41 s.", "icet and the learned potential PET-MAD, search for a special quasirandom structure, and its relaxation to start DFT from (126 atoms): 1.7 min on 4 vCPUs (AMD EPYC).", "HSE06 single point with unfolded bands (126 atoms, 1 k-point, bands at 1 k-point): 11 min on 16 vCPUs (AMD EPYC).", "Together these used 3.8 vCPU-hours.", "Of these, the runs added for a random alloy's supercell (methods run: r²SCAN, a learned potential, HSE06, r²SCAN+SOC) used 3.8 vCPU-hours.", "A calculation may also rest on runs that weren't added for it.", "Its runs, timed or not, include those on its pure end members."]}}